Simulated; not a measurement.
{"formula": "Tl2Ag2ThS4", "space_group": "C2/m", "property": "spin–orbit splittings at the band edges", "method": {"name": "r²SCAN with spin–orbit coupling", "program": "dft", "known_error": "In our tests on 11 semiconductors with no atom heavier than tellurium, r²SCAN's split-off energies were typically 5% under the measured ones (in Carrier and Wei, arXiv:cond-mat/0403409), while its gaps are usually too narrow, and its spin splittings have had only one test against measurement (Sakano et al., arXiv:1205.3005)."}, "notes": ["The bands, and so the gap, were made self-consistent with spin–orbit coupling, with no atom moved.", "The crystal has an inversion, which with time reversal keeps every level twofold, so no band's spins are split.", "Coordinates of k are in the reciprocal axes of the conventional cell.", "The remaining notes are on the crystal's structure and ground state.", "r²SCAN+rVV10 puts Cu's and Ag's filled d levels too high, so such a compound's gap is typically 0.6 to 1.1 eV too narrow, and can close."], "values": {"r²SCAN_gap_without_the_coupling_eV": 1.56, "r²SCAN_gap_with_the_coupling_eV": 1.48, "valence_top_at": "Γ", "conduction_bottom_at": "zone-boundary point k = (0, 0, 0.5)", "valence_spin_splitting_meV": 0, "valence_spin_splitting_coefficient_α_eV_Å": 0, "conduction_spin_splitting_meV": 0, "conduction_spin_splitting_coefficient_α_eV_Å": 0}, "structure": {"cell": {"a": 15.065, "b": 4.175, "c": 7.605, "beta": 111.48}, "sites": [["Tl", "4i", 0.1392, 0, 0.5709], ["Ag", "4i", 0.3183, 0, 0.0163], ["Th", "2a", 0, 0, 0], ["S", "4i", 0.1982, 0, 0.201], ["S", "4i", 0.4907, 0, 0.2396]], "relaxed_in": "r²SCAN+rVV10", "starting_structure": "a calculated one from the Alexandria database"}, "ground_state": {"method": "r²SCAN+rVV10", "program": "dft", "energy_above_hull_meV_per_atom": 3, "magnetic_order": "none"}, "notes_on_the_results": {"notes": ["Without the coupling, neither edge is a threefold level that lies clear of the other bands, so no split-off energy is given."]}, "run_times": {"this_property": ["r²SCAN single point, 2 runs (9 atoms): 7 s (48 k-points) and 14 s (200 k-points) on 4 vCPUs (AMD EPYC).", "r²SCAN single point with band energies (9 atoms, 48 k-points, bands at 109 k-points): 5 s on 16 vCPUs (AMD EPYC).", "r²SCAN single point with band energies, 2 runs (9 atoms, 48 k-points): 14 s (bands at 29 k-points) and 21 s (bands at 20 k-points) on 4 vCPUs (Intel Xeon).", "r²SCAN+SOC single point with band energies (9 atoms, 48 k-points, with a search for the band edges over many further k-points): 11 s on 16 vCPUs (AMD EPYC).", "Together these used 8.0 vCPU-minutes."]}}